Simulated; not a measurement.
{"formula": "Sc3GeN", "space_group": "Cmcm", "property": "plasma frequency and Fermi velocity", "method": {"name": "r²SCAN", "program": "The DFT code and BoltzTraP2 26.3.1", "known_error": "In our tests on 28 metals, its plasma frequencies missed the measured ones by 13% in the median and were mostly too high, most of all in the magnets Fe and FeSn, at 1.7 and 2.6 times the measured."}, "notes": ["BoltzTraP2 interpolated the bands from 551 irreducible k-points. The sums over the Fermi surface are at 300 K, without spin–orbit coupling. The plasma frequency is Drude's, unscreened. All electrons are taken to have one mean free path λ, which isn't calculated. Correlations that make electrons heavier are left out."], "structure": {"cell": {"a": 3.371, "b": 11.435, "c": 8.673}, "sites": [["Sc", "4c", 0, 0.0463, 0.25], ["Sc", "8f", 0, 0.3758, 0.0466], ["Ge", "4c", 0, 0.7464, 0.25], ["N", "4a", 0, 0, 0]], "relaxed_in": "r²SCAN", "starting_structure": "a calculated one from the Alexandria database"}, "values": {"plasma_frequency_eV": 3.37, "rms_fermi_velocity_1e5_m_per_s": 3.57, "resistivity_times_mean_free_path_1e-16_ohm_m2": 18.6, "lowest_plasma_frequency_eV": 1.43, "highest_plasma_frequency_eV": 5.18, "resistivity_times_mean_free_path_along_best_axis_1e-16_ohm_m2": 8.54, "resistivity_times_mean_free_path_along_worst_axis_1e-16_ohm_m2": 60.4}, "ground_state": {"method": "r²SCAN", "program": "dft", "energy_above_hull_meV_per_atom": 69, "magnetic_order": "none"}, "notes_on_the_results": {"notes": ["The plasma frequency is 5.18 eV along a, 2.27 along b and 1.43 along c, with a root mean square of 3.37. On their own k-mesh, these sums have 0.57 states per eV and atom at the Fermi level.", "The resistivity times λ is 8.54 × 10⁻¹⁶ Ω m² along a, 36.4 along b and 60.4 along c, with a harmonic mean of 18.6."]}, "run_times": {"this_property": ["r²SCAN single point with band energies, 5 runs (10 atoms, 288 k-points): from 11 s (bands at 88 k-points) to 16 s (bands at 551 k-points) on 16 vCPUs (AMD EPYC), summing to 69 s.", "BoltzTraP2, band interpolation and Boltzmann transport, 3 runs (10 atoms, 7 bands): from 6 s (238 irreducible k-points) to 8 s (88 irreducible k-points) on 4 vCPUs (Intel Xeon), summing to 20 s.", "Together these used 20 vCPU-minutes."]}}